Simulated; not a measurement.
{"formula": "La2Mg2In3", "space_group": "Cmcm", "property": "Bader charges", "method": {"name": "r²SCAN, with Bader's analysis of the density", "program": "our DFT code", "known_error": "In our tests on over 100 crystals, our DFT code's and VASP's mean charges of an element differed by 0.01 e in the median, and by about 0.3 e at most, in perchlorates, where our DFT code's match a calculation with all the electrons."}, "notes": ["Sites are numbered by element in the order of the structure's list, and are given only where an element's atoms differ by 0.05 e or more.", "A Bader charge is not an oxidation state: in a salt it's usually smaller, and in an alloy it also counts how the atoms share the space.", "Our own script averages the atoms' charges, and gives any maximum of the density on a bond between two like atoms of a non-metal or metalloid to those atoms.", "Electrons between the atoms, as in an electride, count as an atom's unless the density has a maximum there."], "structure": {"cell": {"a": 4.786, "b": 20.904, "c": 7.865}, "sites": [["La", "4c", 0, 0.0504, 0.25], ["La", "4c", 0, 0.8455, 0.25], ["Mg", "8f", 0, 0.3097, 0.5569], ["In", "4c", 0, 0.2234, 0.25], ["In", "8f", 0, 0.4388, 0.069]], "relaxed_in": "r²SCAN", "starting_structure": "a calculated one from the Alexandria database"}, "values": {"mean_charges_e": {"La": 1.36, "Mg": 1.35, "In": -1.81}, "charges_of_unlike_sites_e": {"La1": 1.45, "La2": 1.28, "In1": -2.78, "In2": -1.32}, "mean_basin_volumes_Å3": {"La": 27.0, "Mg": 8.9, "In": 41.6}}, "ground_state": {"method": "r²SCAN", "program": "our DFT code", "energy_above_hull_meV_per_atom": 9, "magnetic_order": "none"}, "run_times": {"this_property": ["Our DFT code, r²SCAN single point with Bader charges (14 atoms, 240 k-points): 18 s on 16 vCPUs (AMD EPYC)."]}}